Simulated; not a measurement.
{"formula": "BaMg2Zn2Sn2", "space_group": "R-3m", "property": "orbital make-up of the electronic states", "method": {"name": "r²SCAN, with Löwdin's projections of the states", "program": "our DFT code", "known_error": "In our tests on 61 crystals, our DFT code and VASP agreed within 0.05 eV on a centre and 1 point on a share nine times in ten, but another choice of orbitals often changes a share by 10 to 60% of itself, and typically moves a centre by 0.1 eV, or by 0.3 for an early metal's d and 0.7 for a metal's p."}, "notes": ["Our DFT code projects the states on free atoms' orbitals, made orthogonal by Löwdin's method, and our own script averages over energy, so counts and shares are approximate.", "A shell's centre is the mean energy of the middle 80% of its filled states, over all its element's atoms, and its marks are the means around their 10% and 90% points. Its count includes its share of the bonds, so a formally empty shell has one too.", "In our tests against measurement (in arXiv:1505.05245 and arXiv:2007.11150), r²SCAN put the d states of Zn and Cd 1.6 to 3.2 eV too high.", "Energies are from the Fermi level, and states are counted down to −17 eV. A shell may have gaps between its marks, so its centre is a mean and needn't be a level. Weight in a distant band can pull a mark far out, and the centre too.", "Densities of states are of both spins, and are converged to about 5%, except beside narrow peaks and in dips. Those at the Fermi level are averaged over about 0.1 eV, so beside a steep edge they take in its tail.", "The empty d shell of Ba is projected on for the shares, and not for the counts.", "The d shell of Ba is wide enough to take in part of the neighbours' states, so its weight at the Fermi level can be too high.", "These states are calculated without spin–orbit coupling, which would split Ba 5p and Sn 5p."], "caution": "Some of these results are doubtful; see the notes after them.", "values": {"filled_shells": {"Ba 5p": {"electrons_per_atom": 6.0, "centre_eV": -14.16, "lower_mark_eV": -14.3, "upper_mark_eV": -14.0}, "Zn 3d": {"electrons_per_atom": 10.0, "centre_eV": -7.8, "lower_mark_eV": -8.1, "upper_mark_eV": -7.5}, "Sn 5s": {"electrons_per_atom": 1.7, "centre_eV": -7.51, "lower_mark_eV": -9.1, "upper_mark_eV": -3.9}, "Sn 5p": {"electrons_per_atom": 4.1, "centre_eV": -2.47, "lower_mark_eV": -5.5, "upper_mark_eV": -0.8}}, "states_at_the_fermi_level_per_eV_per_atom": 0.21, "mean_states_per_eV_per_atom_in_ranges_from_the_fermi_level": {"−1.5 to 0 eV": 0.32, "−0.3 to 0 eV": 0.26, "0 to 0.3 eV": 0.17, "0 to 1.5 eV": 0.32}, "shares_at_the_fermi_level_percent": {"Ba 5d": 30, "Sn 5p": 24, "Sn 5s": 2, "Zn 3d": 1, "the rest": 43}, "states_at_the_fermi_level_per_eV_per_atom_of_its_element": {"Ba 5d": 0.44, "Zn 3d": 0.005, "Sn 5s": 0.011, "Sn 5p": 0.18}}, "structure": {"cell": {"a": 4.701, "c": 27.41}, "sites": [["Ba", "3a", 0, 0, 0], ["Mg", "6c", 0, 0, 0.1399], ["Zn", "6c", 0, 0, 0.4523], ["Sn", "6c", 0, 0, 0.2491]], "relaxed_in": "r²SCAN", "starting_structure": "a calculated one from the Alexandria database"}, "ground_state": {"method": "r²SCAN", "program": "our DFT code", "energy_above_hull_meV_per_atom": 91, "magnetic_order": "none"}, "notes_on_the_results": {"notes": ["Within 1.5 eV of the Fermi level the density of states, per eV and atom and averaged over about 0.1 eV, is highest (0.71) at the upper end of that range. Within 1.5 eV of the Fermi level it is lowest (0.17) at +0.20 eV.", "The rest of the states lies in shells that aren't named, such as most elements' outer s, or in no orbital, as between the atoms. At the Fermi level it is so large that the named shells are a poor description. Most metals' empty p shells aren't projected on, so their neighbours' counts and shares take in part of that weight."]}, "run_times": {"this_property": ["Our DFT code, r²SCAN single point with density of states, 2 runs (7 atoms, 9×9×9 k-mesh, 16×16×16 k-mesh for the density of states): 27 to 34 s each on 16 vCPUs (AMD EPYC).", "Of these, the runs added for the analysis of the shells (methods run: r²SCAN) used 9.1 vCPU-minutes.", "Of these, the runs added for the analysis of the Fermi level (methods run: r²SCAN) used 7.2 vCPU-minutes.", "A calculation may also rest on runs that weren't added for it."]}}